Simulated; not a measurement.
{"film": "amorphous In–Sn–Zn oxide (In:Sn:Zn = 1:1:1)", "defect": "an oxygen vacancy", "series": "Oxygen vacancies in amorphous In–Sn–Zn oxide (In:Sn:Zn = 1:1:1), from site to site", "method": "Plane-wave PAW DFT in our DFT code, at the one k-point (¼, ¼, ¼) and at the film's own fixed lattice. r²SCAN found the structures, with the middle of a smooth cutoff at 330 eV in the searches and then at 540 eV. HSE06, DD-PBE0 and HISS are single points at those structures, at 510 eV. DD-PBE0 has 1/ε∞ = 0.256 of exact exchange, by the film's calculated ε∞, and HISS is a double range-separated hybrid. An even number of electrons was relaxed without spin, and then tested for a lower magnetic state in r²SCAN, but in the hybrids only at saddles with a narrow gap. \"HSE06, relaxed\" is no single point, but has each structure converged again in HSE06. At each charge DFT relaxed starting structures about the site, and for a full shell that stayed there a learned potential proposed more. The lowest form at the site was taken, which needn't be the lowest in the cell. Where hops were searched, it then settled, step by step, into any lower minimum that it reaches with its electrons kept, either over less than 0.2 eV or, if that minimum is no hop away, by a way no higher than its lowest hop. Values are for the settled form unless they say otherwise. A vacancy lies at that O site of the perfect film which is left over when all O are matched to those by the least movement, so it can move while trapped electrons stay on some of the same metals. An ionised one often settles at another site, and its main level then includes that move. Annealing, which wasn't done, would let an ionised one find lower sites and the glass close up further about it, and so raise its levels. Where no other start held two electrons, some moved metals or an O by 1 to 3 Å to make room for them, and how fast such a form arises is unknown. A formation energy has the Fermi level at the conduction edge, counts O from ½O₂ and H from ½H₂ at rest, and has Kumagai and Oba's correction for a charge's images. A level (q/q′) is the Fermi level at which those charges tie. Levels are counted from the same method's conduction edge in the perfect cell, with its atoms at rest, so a negative one is in the gap and a positive one in the band. That edge is at Γ, from a 2×2×2 mesh. Electrons that spread over more than a quarter of the atoms are the band's, and give no value. Atoms' shares and charges, lengths and harmonic wavenumbers are r²SCAN's. A free energy adds the ideal gas and three modes for each atom that comes or goes, and no other change in the film's vibrations or edges. To see whether the glass itself had relaxed, each full shell's form was undone, with any missing O put back in the best of up to 25 holes. A form one hop away wasn't, and may include such a gain. It's the end of one of the lowest few hops, and others may end lower. A metal counts as bonded to O and to H within 2.65 and 2.45 Å for In, 2.6 and 2.35 Å for Sn and 2.5 and 2.25 Å for Zn. A bond to O is broken or made if it passes that by 0.15 Å on both sides. Coordinates are in Å from the O, the vacant site, the H or the middle of two H.", "film's_making": "The film is modelled by 6 cubic and periodic cells of 150 atoms, with no surface and no hydrogen of their own. They're fully oxidised (In at +3, Sn at +4, Zn at +2), so no cation dopes them, and they have no carriers. A learned potential cooled each from a melt, at 30 K/ps from 1,900 to 700 K, at no pressure. Its cations began mixed at random, and cells so small can't show whether they would separate. 1 more of this film's cells was dropped for beginning to crystallise. r²SCAN relaxed the cells to zero pressure, though a cube keeps a shear stress, mostly of 1 to 2 GPa, and aged them: it put a vacancy (neutral, and +2) or a proton at each O, or a hydride beside each metal atom, relaxed, undid that and relaxed again, and kept forms that were over 0.04 eV lower with no O–O or metal–metal bond. A wider search can still find lower ones. A sputtered or ALD film isn't made so, and its structure may differ.", "known_errors": "A random sample of defects was repeated, across some tens of amorphous oxides of In or Sn with various other cations. At the same structures, 34 r²SCAN levels differed in VASP by 0.03 eV, and 70 formation energies by 0.05 (root mean squares; 2 and 4% of the gap). From each method's conduction edge, 136 levels lay on average 0.53 eV higher in r²SCAN than in the RPA with G₀W₀'s edge, and 0.38 higher in HSE06 (20 and 14% of G₀W₀'s gap). DD-PBE0's and HISS's differed from the RPA's by 2 and 4% of it (root mean squares), though their gaps are 19 and 23% wider. None of those was a one-electron level, or that of a hydroxyl's own search. The following tests are of the same methods in amorphous In–Ga–Zn oxides, and not in this film. At 34 sites r²SCAN's search was repeated with twice the effort and another seed. Of their 60 forms, 49 kept their energy within 0.05 eV. Seven came out lower, by up to 0.4 eV (about 30% of r²SCAN's gap), and four higher, by up to 0.75. Forms in five compositions were relaxed again in cells eight times as large, in r²SCAN at the lower cutoff and with no new search. Some bare vacancies then gave their electrons to the band, and fell by 0.4 to 1.5 eV (30% of r²SCAN's gap or more), so the small cell can hold forms that a film wouldn't. They were all three neutral ones whose filled level lay within 0.3 eV of the conduction edge, three of 13 from there to 0.7, and seven of nine at +1 within 0.6, but none of 13 deeper forms. With electrons kept at the defect, 39 levels moved by 0.05 eV (root mean square; 4% of that gap), and 81 formation energies by 0.06, but 20 others, in which more than five atoms move over 0.5 Å, by 0.18 (15%). Where the ionised vacancy barely stays at its site, how far it settles depends on the search. ", "lab_check": "Nothing that this method gives for defects in this film has been checked against measurements. Against six measured amorphous oxides with Sn or Mg, HSE06's gaps were on average 31% too narrow, and HISS's and DD-PBE0's 12 and 15% off (root mean squares). What follows is of the same method in oxides of In, Ga and Zn alone. We found no measured thermodynamic level or formation energy of this defect in an amorphous film, so those and their trends with composition are unchecked. In crystalline ZnO, each method makes the vacancy deep, with no stable +1 charge, as is observed. Its filled level's depth there was 32% (1.0 eV) less than its absorption peak's energy in HSE06, which misses our bar of 0.8 eV, and 9 to 11% less in DD-PBE0 and HISS. With no bar set, 53 neutral vacancies' filled levels in amorphous InGaZnO₄ were compared with the mean optical depths of states in two sorts of transistor, which were put down to vacancies only by comparison with DFT. On average HSE06's were 17 and 31% too shallow, DD-PBE0's 36 and 13% too deep, and HISS's within 15%. HSE06's gap of amorphous InGaZnO₄ is 21% under measured ones, and DD-PBE0's and HISS's are 8 to 9% over.", "cell": {"atoms": "In20 Sn20 Zn20 O90", "side_Å": 12.36, "film's_density_g/cm³": 6.49}, "site": "cell 3, site 128 (In3Zn), an O that was chosen at random, apart from its cell's others", "that_O_in_the_perfect_film": {"its_metals_(and_how_many_O_each_has)": "Zn at 2.04 Å (5 O), In at 2.07 Å (6 O), In at 2.08 Å (6 O), In at 2.13 Å (5 O)", "Bader_charge_e": -1.27, "electron's_potential_energy_over_the_mean_at_O_eV": -0.05, "atoms_within_3.5_Å_xyz": "O 0.00 0.00 0.00; Zn 0.17 1.04 1.75; In -1.55 0.02 -1.37; In 0.33 -1.86 0.87; In 1.73 0.74 -0.99; O 1.07 2.38 0.33; O 1.16 -0.52 2.37; O 0.29 0.26 -2.71; O -0.98 -2.50 -0.92; O 1.96 -2.00 -0.63; O -2.11 1.94 -0.50; O -2.99 -0.85 0.23; O -1.60 1.34 2.40; Zn 0.83 -2.34 -2.14; O -1.37 -2.44 1.94"}, "cell's_gap_eV": {"r²SCAN": 1.15, "HSE06": 2.19, "DD-PBE0": 2.94, "HISS": 3.1, "HSE06, relaxed": 2.28}, "calculated_static_permittivity_in_the_correction": 15.0, "charges": [{"charge": "+2", "starting_structures": "27", "film's_change": {"furthest_move": "O by 1.29 Å", "move_over_0.5_Å": "4 O and 4 Zn", "bonds_broken": "1 In–O, 1 Sn–O and 4 Zn–O", "bonds_made": "3 In–O and 4 Zn–O"}, "atoms_within_3.5_Å_xyz": "O 1.27 -0.12 1.21; In -1.64 -0.02 -1.36; In 0.34 -1.92 0.89; In 1.87 0.70 -0.93; Zn 0.32 1.42 1.74; O 0.67 2.20 -0.03; O 0.23 0.15 -2.39; O -0.92 -2.23 -0.79; O 1.98 -2.00 -0.64; O -2.21 1.87 -0.51; O -2.91 -0.80 0.25; O -1.53 1.35 2.36; Zn 0.80 -2.38 -2.09; O -1.36 -2.41 1.98", "formation_energy_eV": {"r²SCAN": 1.84, "HSE06": 1.89, "DD-PBE0": 2.56, "HISS": 2.9, "HSE06, relaxed": 1.96}, "of_which_the_images'_correction_in_r²SCAN_eV": 0.33}, {"charge": "+1", "starting_structures": "1, of which 1 gave electrons to the conduction band", "no_form": "r²SCAN found none here, and the hybrids weren't tried."}, {"charge": "0", "starting_structures": "68, of which 63 gave electrons to the conduction band, 1 trapped their charge elsewhere in the film and 4 went to another place or bonding", "no_form": "r²SCAN found none here, and the hybrids weren't tried."}], "level_(+2/0)_from_the_conduction_edge_eV": "None was found: in r²SCAN no starting structure held further electrons at the defect while that stayed at its site, so there it's a shallow donor.", "note_on_the_runs": "A run of rough relaxations has up to four, with the time of all and the steps of the longest.", "run_times": ["rough r²SCAN relaxations of a search, in our DFT code, 36 runs (149 to 150 atoms): 71 to 1,746 s each on 4 vCPUs (AMD EPYC, Intel Xeon).", "relaxations with a learned potential, and not DFT (149 atoms): 6 s on one shared H100.", "r²SCAN relaxation and single point, in our DFT code, 3 runs (149 to 150 atoms): 159 to 335 s each on 8 vCPUs (AMD EPYC, Intel Xeon).", "single points in HSE06, DD-PBE0, HISS, with the search for lower states, in our DFT code (149 atoms): 1,345 s on 16 vCPUs (Intel Xeon).", "HSE06 relaxation and single point, in our DFT code (149 atoms): 455 s on 16 vCPUs (Intel Xeon).", "the molecule O₂ in each method, in our DFT code (2 atoms): 66 s on one H200.", "r²SCAN force constants by finite differences, in our DFT code (150 atoms): 208 s on 8 vCPUs (AMD EPYC).", "single points in HSE06, DD-PBE0, HISS, with the search for lower states, in our DFT code (150 atoms): 46 s on one H100.", "HSE06 relaxation and single point, in our DFT code (150 atoms): 26 s on one H100.", "single points in r²SCAN, HSE06, DD-PBE0, HISS, with the search for lower states, in our DFT code (150 atoms): 4,031 s on 32 vCPUs (Intel Xeon).", "single points in HSE06, with the search for lower states, in our DFT code (150 atoms): 1,138 s on 32 vCPUs (Intel Xeon)."]}